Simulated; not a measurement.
{"formula": "Cs7SbH2Br2", "space_group": "Imm2", "property": "electric field gradients and quadrupole couplings", "method": {"name": "r²SCAN+rVV10", "program": "dft", "known_error": "In our tests on 74 crystals, 83 quadrupole couplings of various elements lay typically 10% from the measured ones, and within 25% four times in five, though small ones can be far off."}, "notes": ["The gradients are for atoms at rest. Vzz is the tensor's principal value of largest size. A coupling is the size of eQVzz/h, for the isotope's tabulated quadrupole moment Q (Stone, IAEA, INDC(NDS)-0833, 2021). A site's number counts its element's sites in the structure's order.", "Spin–orbit coupling is left out, which can move the gradients at and beside Sb. In our tests it moved some heavy elements' by next to nothing, and Bi's in Bi₂Se₃ by over half.", "Our tests had no ²H.", "The remaining notes are on the crystal's structure and ground state.", "Without spin–orbit coupling, a narrow gap in r²SCAN+rVV10 of a compound of Sb, Te, Hg or Tl can be too wide as well as too narrow."], "caution": "Some of these results are doubtful; see the notes after them.", "values": {"sites": {"Cs1": {"Vzz_1e21_V_per_m2": -12.9, "asymmetry": 0.2, "isotope": "133Cs", "quadrupole_coupling_size_MHz": 1.07, "highest_NQR_line_MHz": 0.228}, "Cs2": {"Vzz_1e21_V_per_m2": -2.55, "asymmetry": 0.81, "isotope": "133Cs", "quadrupole_coupling_size_MHz": 0.211, "highest_NQR_line_MHz": 0.042}, "Cs3": {"Vzz_1e21_V_per_m2": 5.64, "asymmetry": 0.34, "isotope": "133Cs", "quadrupole_coupling_size_MHz": 0.468, "highest_NQR_line_MHz": 0.099}, "Cs4": {"Vzz_1e21_V_per_m2": -3.71, "asymmetry": 0.52, "isotope": "133Cs", "quadrupole_coupling_size_MHz": 0.307, "highest_NQR_line_MHz": 0.064}, "Sb": {"Vzz_1e21_V_per_m2": 3.06, "asymmetry": 0.19, "isotope": "121Sb", "quadrupole_coupling_size_MHz": 40.2, "highest_NQR_line_MHz": 12.0}, "H": {"Vzz_1e21_V_per_m2": 0.094, "asymmetry": 0.25, "isotope": "2H", "quadrupole_coupling_size_MHz": 0.0065, "highest_NQR_line_MHz": 0.0053}, "Br": {"Vzz_1e21_V_per_m2": 3.2, "asymmetry": 0.34, "Vzz_axis": "along b (towards a neighbouring Cs)", "isotope": "79Br", "quadrupole_coupling_size_MHz": 23.9, "highest_NQR_line_MHz": 12.2}}}, "structure": {"cell": {"a": 6.766, "b": 24.082, "c": 6.858}, "sites": [["Cs", "2a", 0, 0, 0], ["Cs", "4d", 0, 0.0977, 0.4479], ["Cs", "4d", 0, 0.2368, 0.9229], ["Cs", "4d", 0, 0.4039, 0.3955], ["Sb", "2b", 0, 0.5, 0.8865], ["H", "4d", 0, 0.1164, 0.8951], ["Br", "4d", 0, 0.2501, 0.4225]], "relaxed_in": "r²SCAN+rVV10", "starting_structure": "a calculated one from the Alexandria database"}, "ground_state": {"method": "r²SCAN+rVV10", "program": "dft", "energy_above_hull_meV_per_atom": 73, "magnetic_order": "none"}, "notes_on_the_results": {"notes": ["By Löwdin's projections, Br's p orbital along the axis of Vzz holds 1.80 electrons, and the two across it 1.80 each on average. These counts move charge from anions to cations, so they compare only between sites with like neighbours, and to about 0.03 electron. In our tests an imbalance of under 0.2 electron followed the gradient poorly.", "Where the asymmetry is near 1, Vzz's sign and axis say little."]}, "run_times": {"this_property": ["r²SCAN+rVV10 single point with electric field gradients (12 atoms, 64 k-points): 55 s on 4 vCPUs (Intel Xeon).", "r²SCAN+rVV10 single point (12 atoms, 64 k-points): 74 s on 4 vCPUs (Intel Xeon).", "Together these used 8.6 vCPU-minutes."]}}